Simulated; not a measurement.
{"formula": "Ba3GeO5", "space_group": "I4/mcm", "property": "orbital make-up of the electronic states", "method": {"name": "r²SCAN, with Löwdin's projections of the states", "program": "our DFT code", "known_error": "In our tests on 61 crystals, our DFT code and VASP agreed within 0.05 eV on a centre and 1 point on a share nine times in ten, but another choice of orbitals often changes a share by 10 to 60% of itself, and typically moves a centre by 0.1 eV, or by 0.3 for an early metal's d and 0.7 for a metal's p."}, "notes": ["Our DFT code projects the states on free atoms' orbitals, made orthogonal by Löwdin's method, and our own script averages over energy, so counts and shares are approximate.", "A shell's centre is the mean energy of the middle 80% of its filled states, over all its element's atoms, and its marks are the means around their 10% and 90% points. Its count includes its share of the bonds, so a formally empty shell has one too.", "What a shell has below the lowest energy that is counted, as in the 2s bands of N, O and F, is left out, so its count can be short.", "Energies are from the valence-band top, and states are counted down to −12 eV, or −17 for Ba 5p and Ge 4s. A shell may have gaps between its marks, so its centre is a mean and needn't be a level. Weight in a distant band can pull a mark far out, and the centre too.", "The shares of the highest filled and the lowest empty state are means over any states that are degenerate with them. Those within 0.3 eV can differ, since a flatter band nearby can outweigh that state.", "The rest of the states lies in shells that aren't named, such as most elements' outer s, or in no orbital, as between the atoms. At the lowest empty state it is so large that the named shells are a poor description. Most metals' empty p shells aren't projected on, so their neighbours' counts and shares take in part of that weight.", "The empty d shell of Ba is projected on for the shares, and not for the counts.", "The d shell of Ba is wide enough to take in part of the neighbours' states, so its weight in the filled states can be too high.", "These states are calculated without spin–orbit coupling, which would split Ba 5p.", "The remaining notes are on the crystal's structure and ground state.", "The gap in r²SCAN is typically 20 to 30% too narrow, by our tests."], "structure": {"cell": {"a": 7.316, "c": 11.639}, "sites": [["Ba", "4a", 0, 0, 0.25], ["Ba", "8h", 0.1819, 0.6819, 0], ["Ge", "4b", 0, 0.5, 0.25], ["O", "4c", 0, 0, 0], ["O", "16l", 0.1348, 0.6348, 0.3424]], "relaxed_in": "r²SCAN", "starting_structure": "a calculated one from the Materials Project"}, "values": {"filled_shells": {"Ba 5p": {"electrons_per_atom": 5.9, "centre_eV": -11.55, "lower_mark_eV": -12.1, "upper_mark_eV": -10.4}, "Ge 4s": {"electrons_per_atom": 0.5, "centre_eV": -7.12, "lower_mark_eV": -8.1, "upper_mark_eV": -7.1}, "Ge 4p": {"electrons_per_atom": 1.0, "centre_eV": -4.4, "lower_mark_eV": -5.4, "upper_mark_eV": -3.9}, "O 2p": {"electrons_per_atom": 5.2, "centre_eV": -2.44, "lower_mark_eV": -5.1, "upper_mark_eV": -0.7}}, "shares_within_0.3_eV_of_the_valence_band_top_percent": {"O 2p": 87, "Ba 5d": 6, "the rest": 7}, "shares_within_0.3_eV_of_the_conduction_band_bottom_percent": {"Ba 5d": 73, "O 2p": 6, "Ge 4p": 4, "Ge 4s": 1, "the rest": 16}, "shares_of_the_highest_filled_state_percent": {"O 2p": 90, "Ba 5d": 3, "the rest": 7}, "shares_of_the_lowest_empty_state_percent": {"Ba 5d": 13, "O 2p": 11, "Ge 4s": 6, "the rest": 70}}, "ground_state": {"method": "r²SCAN", "program": "our DFT code", "energy_above_hull_meV_per_atom": 0, "magnetic_order": "none"}, "notes_on_the_results": {"notes": ["The highest energy at which Ba 5p holds most of the states is −10.75 eV, and the next band begins 3.60 eV above that."]}, "run_times": {"this_property": ["Our DFT code, r²SCAN single point with density of states, 2 runs (18 atoms, 5×5×5 k-mesh, 10×10×10 k-mesh for the density of states): 16 to 18 s each on 16 vCPUs (AMD EPYC).", "Of these, the runs added for the analysis of the shells used 4.3 vCPU-minutes.", "Of these, the runs added for the analysis of the band edges used 4.8 vCPU-minutes."]}}